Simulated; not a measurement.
{"formula": "YbPtIn4", "space_group": "Cmcm", "property": "plasma frequency and Fermi velocity", "method": {"name": "r²SCAN", "program": "The DFT code and BoltzTraP2 26.3.1", "known_error": "In our tests on 28 metals, its plasma frequencies missed the measured ones by 13% in the median and were mostly too high, most of all in the magnets Fe and FeSn, at 1.7 and 2.6 times the measured."}, "notes": ["BoltzTraP2 interpolated the bands from 352 irreducible k-points. The sums over the Fermi surface are at 300 K, without spin–orbit coupling. The plasma frequency is Drude's, unscreened. All electrons are taken to have one mean free path λ, which isn't calculated. Correlations that make electrons heavier are left out.", "The remaining notes are on the crystal's structure and ground state.", "r²SCAN binds trivalent Yb too weakly, by about 0.6 eV for each Yb atom beyond its usual error, and divalent YbCl₂ by 0.4, in our tests against measurement. It also puts Yb's filled 4f levels too high, which narrows the gap of a compound of divalent Yb or closes it."], "caution": "The crystal's structure or ground state is in some doubt; see the notes after the results.", "structure": {"cell": {"a": 4.433, "b": 16.513, "c": 7.616}, "sites": [["Yb", "4c", 0, 0.3699, 0.25], ["Pt", "4c", 0, 0.7278, 0.25], ["In", "4a", 0, 0, 0], ["In", "4c", 0, 0.5633, 0.25], ["In", "8f", 0, 0.1816, 0.0482]], "relaxed_in": "r²SCAN", "starting_structure": "a measured one from the Crystallography Open Database"}, "values": {"plasma_frequency_eV": 4.3, "rms_fermi_velocity_1e5_m_per_s": 6.17, "resistivity_times_mean_free_path_1e-16_ohm_m2": 17.2, "lowest_plasma_frequency_eV": 3.42, "highest_plasma_frequency_eV": 4.93, "resistivity_times_mean_free_path_along_best_axis_1e-16_ohm_m2": 13.4, "resistivity_times_mean_free_path_along_worst_axis_1e-16_ohm_m2": 24.5}, "ground_state": {"method": "r²SCAN", "program": "dft", "energy_above_hull_meV_per_atom": 13, "magnetic_order": "none"}, "notes_on_the_results": {"notes": ["The plasma frequency is 4.93 eV along a, 4.43 along c and 3.42 along b, with a root mean square of 4.30. On their own k-mesh, these sums have 0.43 states per eV and atom at the Fermi level.", "The resistivity times λ is 13.4 × 10⁻¹⁶ Ω m² along a, 16.8 along c and 24.5 along b, with a harmonic mean of 17.2.", "The remaining notes are on the crystal's structure and ground state.", "Spin–orbit coupling takes the ground state's density of states at the Fermi level from 0.46 to 0.83 per eV per atom. So large a change may come from a sharp peak, and is then unreliable."]}, "run_times": {"this_property": ["r²SCAN single point with band energies, 5 runs (12 atoms, 162 k-points): from 19 s (bands at 64 k-points) to 45 s (bands at 320 k-points) on 16 vCPUs (AMD EPYC), summing to 2.7 min.", "BoltzTraP2, band interpolation and Boltzmann transport, 3 runs (12 atoms, 19 bands): from 11 s (64 irreducible k-points) to 19 s (352 irreducible k-points) on 4 vCPUs (AMD EPYC), summing to 43 s.", "Together these used 46 vCPU-minutes."]}}